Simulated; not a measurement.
{"formula": "HgCdAsBr", "space_group": "Pmma", "property": "large polarons", "method": {"name": "r²SCAN+rVV10, by Fröhlich's model and Feynman's solution of it, from the band masses, the Born charges and the vibrations at Γ, with the response to a field in r²SCAN", "program": "dft", "known_error": "In our tests on six simple semiconductors and halides, the electrons' coupling lay within 20% of the value that follows from measurements in five (listed by Devreese, arXiv:cond-mat/0004497) and was half of it in CuCl (whose measured phonon we took from memory), and holes, edges of d or f bands and compounds of Pb, Bi or Po weren't tested."}, "notes": ["Spin–orbit coupling is left out. Where an edge is made of the levels of Hg or As or Br, other than s levels, it can change that carrier's mass severalfold, and the other values change with the mass.", "Masses are in electron masses, at the polar phonons' energy from each band edge, and α is the Fröhlich coupling. The model leaves out short-range forces, which can trap a carrier whatever its α.", "Here k is in the reciprocal vectors of the cell that is given.", "The remaining notes are on the crystal's structure and ground state.", "The gap in r²SCAN+rVV10 is typically 20 to 30% too narrow, by our tests."], "caution": "Some of these results are doubtful; see the notes after them.", "structure": {"cell": {"a": 10.923, "b": 4.72, "c": 9.442}, "sites": [["Hg", "2a", 0, 0, 0], ["Hg", "2e", 0.25, 0, 0.2679], ["Cd", "4j", 0.0747, 0.5, 0.7146], ["As", "4i", 0.0215, 0, 0.2652], ["Br", "2f", 0.25, 0.5, 0.5108], ["Br", "2f", 0.25, 0.5, 0.9325]], "relaxed_in": "r²SCAN+rVV10", "starting_structure": "a calculated one from the Materials Project"}, "values": {"electron_frohlich_coupling": 0.756, "electron_polaron_binding_meV": 11, "electron_polaron_mass_m_e": 0.2, "hole_frohlich_coupling": null, "hole_polaron_binding_meV": null, "hole_polaron_mass_m_e": null, "mean_longitudinal_polar_phonon_meV": 15}, "ground_state": {"method": "r²SCAN+rVV10", "program": "dft", "energy_above_hull_meV_per_atom": 27, "magnetic_order": "none"}, "notes_on_the_results": {"notes": ["ε∞ is 6.27 and ε₀ is 9.79, and 1/ε∞ − 1/ε₀, as a mean over directions, is 0.0570. The longitudinal polar modes that screen most lie between 7 and 31 meV. One mean stands for them only roughly.", "Electrons, at Γ: the conductivity mass is 0.18, and α uses ⟨√m⟩² = 0.18. Summed over the polar modes, α is 0.76, and with a mean phonon of 15 meV the length √(ħ/2mω) is 37.4 Å. The polaron is bound by 11.4 meV, and its mass is 0.20.", "Holes, at a point near k = (0.22, 0, 0): the conductivity mass is 0.44, and α uses ⟨√m⟩² = 0.75. Summed over the polar modes, α is 1.46, and with a mean phonon of 16 meV the length √(ħ/2mω) is 18.1 Å. The polaron is bound by 23.4 meV, and its mass is 0.72. With the band's anisotropy, the coupling is taken to add to the polaron's mass as α = 2.45 would in a round band. By direction and band, the masses run from about 0.16 to 3.6 or more, so one mass stands for them only roughly. None of these numbers for the holes counts as a value, since in r²SCAN+rVV10 another valley at a point near k = (0.46, 0, 0.5), or a flat stretch of the band, lies within 0.05 eV of their edge, and the model leaves that out."]}, "run_times": {"this_property": ["r²SCAN+rVV10 finite-difference Γ-point phonons with their ground state (16 atoms, 36 k-points): 98 s on 16 vCPUs (AMD EPYC).", "r²SCAN DFPT permittivity and Born charges with their ground state (16 atoms, 36 k-points, 200-point k-mesh for the density and further k-points of its own for the field's response): 2.8 min on 16 vCPUs (AMD EPYC).", "r²SCAN+rVV10 single point with band energies, 2 runs (16 atoms, 24 k-points): 20 s (bands at 99 k-points) and 23 s (bands at 56 k-points) on 16 vCPUs (AMD EPYC).", "r²SCAN+rVV10 single point with band energies, 4 runs (16 atoms, 24 k-points): from 8 s (bands at 1 k-point) to 11 s (bands at 11 k-points) on 4 vCPUs (AMD EPYC), summing to 38 s.", "Together these used 85 vCPU-minutes."]}}